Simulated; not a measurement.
{"formula": "CaTiO3", "space_group": "R-3", "property": "Bader charges", "method": {"name": "r²SCAN, with Bader's analysis of the density", "program": "our DFT code", "known_error": "In our tests on over 100 crystals, our DFT code's and VASP's mean charges of an element differed by 0.01 e in the median, and by about 0.3 e at most, in perchlorates, where our DFT code's match a calculation with all the electrons."}, "notes": ["A Bader charge is not an oxidation state: in a salt it's usually smaller, and in an alloy it also counts how the atoms share the space.", "Our own script averages the atoms' charges, and gives any maximum of the density on a bond between two like atoms of a non-metal or metalloid to those atoms.", "The remaining notes are on the crystal's structure and ground state.", "In a wide-gap oxide of Ti, V, Nb, Ta, Mo or W, the gap in r²SCAN is typically 0 to 15% below the measured edge of absorption, by our tests."], "structure": {"cell": {"a": 5.285, "c": 15.009}, "sites": [["Ca", "6c", 0, 0, 0.1369], ["Ti", "6c", 0, 0, 0.3504], ["O", "18f", 0.0099, 0.3986, 0.9252]], "relaxed_in": "r²SCAN", "starting_structure": "a calculated one from the Materials Project"}, "values": {"mean_charges_e": {"Ca": 1.59, "Ti": 2.32, "O": -1.3}, "mean_basin_volumes_Å3": {"Ca": 11.6, "Ti": 7.1, "O": 13.9}}, "ground_state": {"method": "r²SCAN", "program": "our DFT code", "energy_above_hull_meV_per_atom": 49, "magnetic_order": "none"}, "notes_on_the_results": {"notes": ["The remaining notes are on the crystal's structure and ground state.", "The crystal lies 49 meV per atom above another structure of this formula, a measured one (COD 1567488) in space group Pnma."]}, "run_times": {"this_property": ["Our DFT code, r²SCAN single point with Bader charges (10 atoms, 7×7×7 k-mesh): 9 s on 4 vCPUs (AMD EPYC)."]}}